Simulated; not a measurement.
{"series": "the Al vacancy in a stack of Al₀.₂₅Ga₀.₇₅N on GaN(0001), by its depth at interface 1, the Ga face, (0001), of GaN under Al₀.₂₅Ga₀.₇₅N", "what_changes": "its depth, and with it the local bonds and strain, and the potential of any built-in field, which in a glass is an accident of this small cell", "about": "These values are gathered from the members' own records, and the series may have further members that aren't given here. A pair of members is compared in the methods that have both. The methods disagree on it if two put it in opposite orders, each by more than any stated margin, and it's otherwise too close to tell if one is within that margin. Signs are counted likewise. A percentage is null where the mean size is within the margin. Agreement between methods doesn't show that they're right.", "quantities": [{"quantity": "the level +4/+3, in eV over the valence edge of GaN", "methods_and_checks": ["Plane-wave PAW DFT, with waves that fade out about a cutoff of 510 eV and end at 561, the one k-point (¼, ¼, ¼) and 0.01 eV of Gaussian smearing. The meta-GGA r²SCAN and the screened hybrid HSE06 each relaxed all the atoms, at a fixed lattice. Each cell is a periodic stack of 200 to 350 atoms or so, and a charge's images are corrected for in a model of layered dielectrics. Each charge has the lowest form that a search found near that site with the charge kept at the defect. Where a level lies outside the stack's gap, one of its charges is only metastable, and may lie several eV over a form that gives its carrier to the bands. A layer's band edges are calculated apart, in the same functional on a k-mesh, and lined up by the potential at its inner atoms. They are the bulk material's, and lack a thin layer's confinement, though a monolayer's are those of the lone sheet. A crystal's have r²SCAN's shift from spin–orbit coupling, which nothing else has, and a glass's lie in the tails of its bands. Against 10 measured levels of dangling bonds at Si and SiC under SiO₂, HSE06 was 0.58 eV off on average (28% of the gap). That failed our check, as it did no better between like cases than predicting no change. On Si its +1/0 levels were on average 0.31 eV too low (28%), and its 0/−1 levels 0.13 eV too high (12%). On SiC those of a C adatom over a second-layer C, which may not be the measured centre, were 2.01 eV too high (62%). Against 46 measured levels of main-group defects in bulk crystals, placed in the middle of such stacks' channels, HSE06 gave a value for 43, and was 0.13 eV off on average (7% of the gap). That missed our marks, but beat predicting no change between like cases. Against 24 measured levels of transition metals placed likewise, HSE06 was 0.18 eV off on average (13% of the gap). That passed our check. Against 7 measured valence offsets of heterojunctions, HSE06 was 0.12 eV off on average (23% of their size). That missed our marks, but beat predicting no change between like cases. HSE06's isotropic hyperfine couplings were a median of 22% from 9 measured ones. That missed our marks, but beat predicting no change between like cases."], "members": [{"member": "1.6 Å into the Al₀.₂₅Ga₀.₇₅N from interface 1, the Ga face, (0001), of GaN under Al₀.₂₅Ga₀.₇₅N (at Al177, which was bonded to four N)", "note": "In HSE06's charge +4, +3 and +2 a neighbouring N has moved into the vacant site and left its own, which makes another defect. So a level between such a charge and another joins two different defects. ", "HSE06": 0.03, "HISS": 0.47, "TASK": -0.5, "r²SCAN": -0.3}, {"member": "4.2 Å into the Al₀.₂₅Ga₀.₇₅N from interface 1, the Ga face, (0001), of GaN under Al₀.₂₅Ga₀.₇₅N (at Al210, which was bonded to four N)", "note": "In HSE06's charge +4, +3 and +2 a neighbouring N has moved into the vacant site and left its own, which makes another defect. So a level between such a charge and another joins two different defects. ", "HSE06": 0.09, "HISS": 0.53, "TASK": -0.45, "r²SCAN": -0.42}, {"member": "6.1 Å into the Al₀.₂₅Ga₀.₇₅N from interface 2, the N face, (000-1), of GaN against Al₀.₂₅Ga₀.₇₅N (at Al241, which was bonded to four N)", "note": "Its own record counts from the other face of GaN, whose edge differs by +0.11 eV in HSE06. In HSE06's charge +4, +3 and +2 a neighbouring N has moved into the vacant site and left its own, which makes another defect. So a level between such a charge and another joins two different defects.", "HSE06": 0.07, "HISS": 0.51, "TASK": -0.46, "r²SCAN": -0.43}], "agreement": {"margin": 0.05, "HISS against HSE06": {"on_each_member's_sign": {"agree": 2, "disagree": 0, "too_close_to_tell": 1}, "on_each_pair's_order": {"agree": 1, "disagree": 0, "too_close_to_tell": 2}, "mean_difference": 0.44, "mean_absolute_difference_as_percent_of_the_mean_size": 694.7, "mean_absolute_difference_in_changes_between_members_as_percent_of_their_mean_size": null}, "TASK against HSE06": {"on_each_member's_sign": {"agree": 0, "disagree": 2, "too_close_to_tell": 1}, "on_each_pair's_order": {"agree": 0, "disagree": 0, "too_close_to_tell": 3}, "mean_difference": -0.533, "mean_absolute_difference_as_percent_of_the_mean_size": 842.1, "mean_absolute_difference_in_changes_between_members_as_percent_of_their_mean_size": null}, "r²SCAN against HSE06": {"on_each_member's_sign": {"agree": 0, "disagree": 2, "too_close_to_tell": 1}, "on_each_pair's_order": {"agree": 0, "disagree": 1, "too_close_to_tell": 2}, "mean_difference": -0.447, "mean_absolute_difference_as_percent_of_the_mean_size": 705.3, "mean_absolute_difference_in_changes_between_members_as_percent_of_their_mean_size": null}}}, {"quantity": "the level +3/+2, in eV over the valence edge of GaN", "methods_and_checks": ["Plane-wave PAW DFT, with waves that fade out about a cutoff of 510 eV and end at 561, the one k-point (¼, ¼, ¼) and 0.01 eV of Gaussian smearing. The meta-GGA r²SCAN and the screened hybrid HSE06 each relaxed all the atoms, at a fixed lattice. Each cell is a periodic stack of 200 to 350 atoms or so, and a charge's images are corrected for in a model of layered dielectrics. Each charge has the lowest form that a search found near that site with the charge kept at the defect. Where a level lies outside the stack's gap, one of its charges is only metastable, and may lie several eV over a form that gives its carrier to the bands. A layer's band edges are calculated apart, in the same functional on a k-mesh, and lined up by the potential at its inner atoms. They are the bulk material's, and lack a thin layer's confinement, though a monolayer's are those of the lone sheet. A crystal's have r²SCAN's shift from spin–orbit coupling, which nothing else has, and a glass's lie in the tails of its bands. Against 10 measured levels of dangling bonds at Si and SiC under SiO₂, HSE06 was 0.58 eV off on average (28% of the gap). That failed our check, as it did no better between like cases than predicting no change. On Si its +1/0 levels were on average 0.31 eV too low (28%), and its 0/−1 levels 0.13 eV too high (12%). On SiC those of a C adatom over a second-layer C, which may not be the measured centre, were 2.01 eV too high (62%). Against 46 measured levels of main-group defects in bulk crystals, placed in the middle of such stacks' channels, HSE06 gave a value for 43, and was 0.13 eV off on average (7% of the gap). That missed our marks, but beat predicting no change between like cases. Against 24 measured levels of transition metals placed likewise, HSE06 was 0.18 eV off on average (13% of the gap). That passed our check. Against 7 measured valence offsets of heterojunctions, HSE06 was 0.12 eV off on average (23% of their size). That missed our marks, but beat predicting no change between like cases. HSE06's isotropic hyperfine couplings were a median of 22% from 9 measured ones. That missed our marks, but beat predicting no change between like cases."], "members": [{"member": "1.6 Å into the Al₀.₂₅Ga₀.₇₅N from interface 1, the Ga face, (0001), of GaN under Al₀.₂₅Ga₀.₇₅N (at Al177, which was bonded to four N)", "note": "In HSE06 these two charges are never the lowest together. In HSE06's charge +4, +3 and +2 a neighbouring N has moved into the vacant site and left its own, which makes another defect. So a level between such a charge and another joins two different defects. ", "HSE06": 0.96, "HISS": 1.61, "TASK": 0.67, "r²SCAN": 0.39}, {"member": "4.2 Å into the Al₀.₂₅Ga₀.₇₅N from interface 1, the Ga face, (0001), of GaN under Al₀.₂₅Ga₀.₇₅N (at Al210, which was bonded to four N)", "note": "In HSE06's charge +4, +3 and +2 a neighbouring N has moved into the vacant site and left its own, which makes another defect. So a level between such a charge and another joins two different defects. ", "HSE06": 0.9, "HISS": 1.54, "TASK": 0.64, "r²SCAN": 0.35}, {"member": "6.1 Å into the Al₀.₂₅Ga₀.₇₅N from interface 2, the N face, (000-1), of GaN against Al₀.₂₅Ga₀.₇₅N (at Al241, which was bonded to four N)", "note": "In HSE06 these two charges are never the lowest together. Its own record counts from the other face of GaN, whose edge differs by +0.11 eV in HSE06. In HSE06's charge +4, +3 and +2 a neighbouring N has moved into the vacant site and left its own, which makes another defect. So a level between such a charge and another joins two different defects.", "HSE06": 0.97, "HISS": 1.62, "TASK": 0.71, "r²SCAN": 0.42}], "agreement": {"margin": 0.05, "HISS against HSE06": {"on_each_member's_sign": {"agree": 3, "disagree": 0}, "on_each_pair's_order": {"agree": 2, "disagree": 0, "too_close_to_tell": 1}, "mean_difference": 0.647, "mean_absolute_difference_as_percent_of_the_mean_size": 68.6, "mean_absolute_difference_in_changes_between_members_as_percent_of_their_mean_size": null}, "TASK against HSE06": {"on_each_member's_sign": {"agree": 3, "disagree": 0}, "on_each_pair's_order": {"agree": 1, "disagree": 0, "too_close_to_tell": 2}, "mean_difference": -0.27, "mean_absolute_difference_as_percent_of_the_mean_size": 28.6, "mean_absolute_difference_in_changes_between_members_as_percent_of_their_mean_size": null}, "r²SCAN against HSE06": {"on_each_member's_sign": {"agree": 3, "disagree": 0}, "on_each_pair's_order": {"agree": 1, "disagree": 0, "too_close_to_tell": 2}, "mean_difference": -0.557, "mean_absolute_difference_as_percent_of_the_mean_size": 59.0, "mean_absolute_difference_in_changes_between_members_as_percent_of_their_mean_size": null}}}, {"quantity": "the level +3/0, in eV over the valence edge of GaN", "methods_and_checks": ["Plane-wave PAW DFT, with waves that fade out about a cutoff of 510 eV and end at 561, the one k-point (¼, ¼, ¼) and 0.01 eV of Gaussian smearing. The meta-GGA r²SCAN and the screened hybrid HSE06 each relaxed all the atoms, at a fixed lattice. Each cell is a periodic stack of 200 to 350 atoms or so, and a charge's images are corrected for in a model of layered dielectrics. Each charge has the lowest form that a search found near that site with the charge kept at the defect. Where a level lies outside the stack's gap, one of its charges is only metastable, and may lie several eV over a form that gives its carrier to the bands. A layer's band edges are calculated apart, in the same functional on a k-mesh, and lined up by the potential at its inner atoms. They are the bulk material's, and lack a thin layer's confinement, though a monolayer's are those of the lone sheet. A crystal's have r²SCAN's shift from spin–orbit coupling, which nothing else has, and a glass's lie in the tails of its bands. Against 10 measured levels of dangling bonds at Si and SiC under SiO₂, HSE06 was 0.58 eV off on average (28% of the gap). That failed our check, as it did no better between like cases than predicting no change. On Si its +1/0 levels were on average 0.31 eV too low (28%), and its 0/−1 levels 0.13 eV too high (12%). On SiC those of a C adatom over a second-layer C, which may not be the measured centre, were 2.01 eV too high (62%). Against 46 measured levels of main-group defects in bulk crystals, placed in the middle of such stacks' channels, HSE06 gave a value for 43, and was 0.13 eV off on average (7% of the gap). That missed our marks, but beat predicting no change between like cases. Against 24 measured levels of transition metals placed likewise, HSE06 was 0.18 eV off on average (13% of the gap). That passed our check. Against 7 measured valence offsets of heterojunctions, HSE06 was 0.12 eV off on average (23% of their size). That missed our marks, but beat predicting no change between like cases. HSE06's isotropic hyperfine couplings were a median of 22% from 9 measured ones. That missed our marks, but beat predicting no change between like cases."], "members": [{"member": "1.6 Å into the Al₀.₂₅Ga₀.₇₅N from interface 1, the Ga face, (0001), of GaN under Al₀.₂₅Ga₀.₇₅N (at Al177, which was bonded to four N)", "note": "In HSE06's charge +4, +3 and +2 a neighbouring N has moved into the vacant site and left its own, which makes another defect. So a level between such a charge and another joins two different defects. ", "HSE06": 0.89, "HISS": 1.15, "TASK": 0.15, "r²SCAN": 0.14}, {"member": "4.2 Å into the Al₀.₂₅Ga₀.₇₅N from interface 1, the Ga face, (0001), of GaN under Al₀.₂₅Ga₀.₇₅N (at Al210, which was bonded to four N)", "note": "In HSE06's charge +4, +3 and +2 a neighbouring N has moved into the vacant site and left its own, which makes another defect. So a level between such a charge and another joins two different defects. ", "HSE06": 0.9, "HISS": 1.15, "TASK": 0.16, "r²SCAN": 0.16}, {"member": "6.1 Å into the Al₀.₂₅Ga₀.₇₅N from interface 2, the N face, (000-1), of GaN against Al₀.₂₅Ga₀.₇₅N (at Al241, which was bonded to four N)", "note": "Its own record counts from the other face of GaN, whose edge differs by +0.11 eV in HSE06. In HSE06's charge +4, +3 and +2 a neighbouring N has moved into the vacant site and left its own, which makes another defect. So a level between such a charge and another joins two different defects.", "HSE06": 0.94, "HISS": 1.21, "TASK": 0.2, "r²SCAN": 0.2}], "agreement": {"margin": 0.05, "HISS against HSE06": {"on_each_member's_sign": {"agree": 3, "disagree": 0}, "on_each_pair's_order": {"agree": 0, "disagree": 0, "too_close_to_tell": 3}, "mean_difference": 0.26, "mean_absolute_difference_as_percent_of_the_mean_size": 28.6, "mean_absolute_difference_in_changes_between_members_as_percent_of_their_mean_size": null}, "TASK against HSE06": {"on_each_member's_sign": {"agree": 3, "disagree": 0}, "on_each_pair's_order": {"agree": 0, "disagree": 0, "too_close_to_tell": 3}, "mean_difference": -0.74, "mean_absolute_difference_as_percent_of_the_mean_size": 81.3, "mean_absolute_difference_in_changes_between_members_as_percent_of_their_mean_size": null}, "r²SCAN against HSE06": {"on_each_member's_sign": {"agree": 3, "disagree": 0}, "on_each_pair's_order": {"agree": 0, "disagree": 0, "too_close_to_tell": 3}, "mean_difference": -0.743, "mean_absolute_difference_as_percent_of_the_mean_size": 81.7, "mean_absolute_difference_in_changes_between_members_as_percent_of_their_mean_size": null}}}, {"quantity": "the level +2/+1, in eV over the valence edge of GaN", "methods_and_checks": ["Plane-wave PAW DFT, with waves that fade out about a cutoff of 510 eV and end at 561, the one k-point (¼, ¼, ¼) and 0.01 eV of Gaussian smearing. The meta-GGA r²SCAN and the screened hybrid HSE06 each relaxed all the atoms, at a fixed lattice. Each cell is a periodic stack of 200 to 350 atoms or so, and a charge's images are corrected for in a model of layered dielectrics. Each charge has the lowest form that a search found near that site with the charge kept at the defect. Where a level lies outside the stack's gap, one of its charges is only metastable, and may lie several eV over a form that gives its carrier to the bands. A layer's band edges are calculated apart, in the same functional on a k-mesh, and lined up by the potential at its inner atoms. They are the bulk material's, and lack a thin layer's confinement, though a monolayer's are those of the lone sheet. A crystal's have r²SCAN's shift from spin–orbit coupling, which nothing else has, and a glass's lie in the tails of its bands. Against 10 measured levels of dangling bonds at Si and SiC under SiO₂, HSE06 was 0.58 eV off on average (28% of the gap). That failed our check, as it did no better between like cases than predicting no change. On Si its +1/0 levels were on average 0.31 eV too low (28%), and its 0/−1 levels 0.13 eV too high (12%). On SiC those of a C adatom over a second-layer C, which may not be the measured centre, were 2.01 eV too high (62%). Against 46 measured levels of main-group defects in bulk crystals, placed in the middle of such stacks' channels, HSE06 gave a value for 43, and was 0.13 eV off on average (7% of the gap). That missed our marks, but beat predicting no change between like cases. Against 24 measured levels of transition metals placed likewise, HSE06 was 0.18 eV off on average (13% of the gap). That passed our check. Against 7 measured valence offsets of heterojunctions, HSE06 was 0.12 eV off on average (23% of their size). That missed our marks, but beat predicting no change between like cases. HSE06's isotropic hyperfine couplings were a median of 22% from 9 measured ones. That missed our marks, but beat predicting no change between like cases."], "members": [{"member": "1.6 Å into the Al₀.₂₅Ga₀.₇₅N from interface 1, the Ga face, (0001), of GaN under Al₀.₂₅Ga₀.₇₅N (at Al177, which was bonded to four N)", "note": "In HSE06 these two charges are never the lowest together. In HSE06's charge +4, +3 and +2 a neighbouring N has moved into the vacant site and left its own, which makes another defect. So a level between such a charge and another joins two different defects. ", "HSE06": 0.98, "HISS": 0.36, "TASK": -0.29, "r²SCAN": -0.01}, {"member": "4.2 Å into the Al₀.₂₅Ga₀.₇₅N from interface 1, the Ga face, (0001), of GaN under Al₀.₂₅Ga₀.₇₅N (at Al210, which was bonded to four N)", "note": "In HSE06 these two charges are never the lowest together. In HSE06's charge +4, +3 and +2 a neighbouring N has moved into the vacant site and left its own, which makes another defect. So a level between such a charge and another joins two different defects. ", "HSE06": 1.07, "HISS": 0.45, "TASK": -0.23, "r²SCAN": 0.06}, {"member": "6.1 Å into the Al₀.₂₅Ga₀.₇₅N from interface 2, the N face, (000-1), of GaN against Al₀.₂₅Ga₀.₇₅N (at Al241, which was bonded to four N)", "note": "In HSE06 these two charges are never the lowest together. Its own record counts from the other face of GaN, whose edge differs by +0.11 eV in HSE06. In HSE06's charge +4, +3 and +2 a neighbouring N has moved into the vacant site and left its own, which makes another defect. So a level between such a charge and another joins two different defects.", "HSE06": 1.1, "HISS": 0.5, "TASK": -0.2, "r²SCAN": 0.1}], "agreement": {"margin": 0.05, "HISS against HSE06": {"on_each_member's_sign": {"agree": 3, "disagree": 0}, "on_each_pair's_order": {"agree": 2, "disagree": 0, "too_close_to_tell": 1}, "mean_difference": -0.613, "mean_absolute_difference_as_percent_of_the_mean_size": 58.4, "mean_absolute_difference_in_changes_between_members_as_percent_of_their_mean_size": 16.7}, "TASK against HSE06": {"on_each_member's_sign": {"agree": 0, "disagree": 3}, "on_each_pair's_order": {"agree": 2, "disagree": 0, "too_close_to_tell": 1}, "mean_difference": -1.29, "mean_absolute_difference_as_percent_of_the_mean_size": 122.9, "mean_absolute_difference_in_changes_between_members_as_percent_of_their_mean_size": 25.0}, "r²SCAN against HSE06": {"on_each_member's_sign": {"agree": 2, "disagree": 0, "too_close_to_tell": 1}, "on_each_pair's_order": {"agree": 2, "disagree": 0, "too_close_to_tell": 1}, "mean_difference": -1.0, "mean_absolute_difference_as_percent_of_the_mean_size": 95.2, "mean_absolute_difference_in_changes_between_members_as_percent_of_their_mean_size": 16.7}}}, {"quantity": "the level +1/0, in eV over the valence edge of GaN", "methods_and_checks": ["Plane-wave PAW DFT, with waves that fade out about a cutoff of 510 eV and end at 561, the one k-point (¼, ¼, ¼) and 0.01 eV of Gaussian smearing. The meta-GGA r²SCAN and the screened hybrid HSE06 each relaxed all the atoms, at a fixed lattice. Each cell is a periodic stack of 200 to 350 atoms or so, and a charge's images are corrected for in a model of layered dielectrics. Each charge has the lowest form that a search found near that site with the charge kept at the defect. Where a level lies outside the stack's gap, one of its charges is only metastable, and may lie several eV over a form that gives its carrier to the bands. A layer's band edges are calculated apart, in the same functional on a k-mesh, and lined up by the potential at its inner atoms. They are the bulk material's, and lack a thin layer's confinement, though a monolayer's are those of the lone sheet. A crystal's have r²SCAN's shift from spin–orbit coupling, which nothing else has, and a glass's lie in the tails of its bands. Against 10 measured levels of dangling bonds at Si and SiC under SiO₂, HSE06 was 0.58 eV off on average (28% of the gap). That failed our check, as it did no better between like cases than predicting no change. On Si its +1/0 levels were on average 0.31 eV too low (28%), and its 0/−1 levels 0.13 eV too high (12%). On SiC those of a C adatom over a second-layer C, which may not be the measured centre, were 2.01 eV too high (62%). Against 46 measured levels of main-group defects in bulk crystals, placed in the middle of such stacks' channels, HSE06 gave a value for 43, and was 0.13 eV off on average (7% of the gap). That missed our marks, but beat predicting no change between like cases. Against 24 measured levels of transition metals placed likewise, HSE06 was 0.18 eV off on average (13% of the gap). That passed our check. Against 7 measured valence offsets of heterojunctions, HSE06 was 0.12 eV off on average (23% of their size). That missed our marks, but beat predicting no change between like cases. HSE06's isotropic hyperfine couplings were a median of 22% from 9 measured ones. That missed our marks, but beat predicting no change between like cases."], "members": [{"member": "1.6 Å into the Al₀.₂₅Ga₀.₇₅N from interface 1, the Ga face, (0001), of GaN under Al₀.₂₅Ga₀.₇₅N (at Al177, which was bonded to four N)", "note": "In HSE06 these two charges are never the lowest together. In HSE06's charge +4, +3 and +2 a neighbouring N has moved into the vacant site and left its own, which makes another defect. So a level between such a charge and another joins two different defects. ", "HSE06": 0.73, "HISS": 1.47, "TASK": 0.06, "r²SCAN": 0.05}, {"member": "4.2 Å into the Al₀.₂₅Ga₀.₇₅N from interface 1, the Ga face, (0001), of GaN under Al₀.₂₅Ga₀.₇₅N (at Al210, which was bonded to four N)", "note": "In HSE06 these two charges are never the lowest together. In HSE06's charge +4, +3 and +2 a neighbouring N has moved into the vacant site and left its own, which makes another defect. So a level between such a charge and another joins two different defects. ", "HSE06": 0.74, "HISS": 1.48, "TASK": 0.08, "r²SCAN": 0.06}, {"member": "6.1 Å into the Al₀.₂₅Ga₀.₇₅N from interface 2, the N face, (000-1), of GaN against Al₀.₂₅Ga₀.₇₅N (at Al241, which was bonded to four N)", "note": "In HSE06 these two charges are never the lowest together. Its own record counts from the other face of GaN, whose edge differs by +0.11 eV in HSE06. In HSE06's charge +4, +3 and +2 a neighbouring N has moved into the vacant site and left its own, which makes another defect. So a level between such a charge and another joins two different defects.", "HSE06": 0.75, "HISS": 1.5, "TASK": 0.09, "r²SCAN": 0.08}], "agreement": {"margin": 0.05, "HISS against HSE06": {"on_each_member's_sign": {"agree": 3, "disagree": 0}, "on_each_pair's_order": {"agree": 0, "disagree": 0, "too_close_to_tell": 3}, "mean_difference": 0.743, "mean_absolute_difference_as_percent_of_the_mean_size": 100.5, "mean_absolute_difference_in_changes_between_members_as_percent_of_their_mean_size": null}, "TASK against HSE06": {"on_each_member's_sign": {"agree": 3, "disagree": 0}, "on_each_pair's_order": {"agree": 0, "disagree": 0, "too_close_to_tell": 3}, "mean_difference": -0.663, "mean_absolute_difference_as_percent_of_the_mean_size": 89.6, "mean_absolute_difference_in_changes_between_members_as_percent_of_their_mean_size": null}, "r²SCAN against HSE06": {"on_each_member's_sign": {"agree": 2, "disagree": 0, "too_close_to_tell": 1}, "on_each_pair's_order": {"agree": 0, "disagree": 0, "too_close_to_tell": 3}, "mean_difference": -0.677, "mean_absolute_difference_as_percent_of_the_mean_size": 91.4, "mean_absolute_difference_in_changes_between_members_as_percent_of_their_mean_size": null}}}, {"quantity": "the level 0/−1, in eV over the valence edge of GaN", "methods_and_checks": ["Plane-wave PAW DFT, with waves that fade out about a cutoff of 510 eV and end at 561, the one k-point (¼, ¼, ¼) and 0.01 eV of Gaussian smearing. The meta-GGA r²SCAN and the screened hybrid HSE06 each relaxed all the atoms, at a fixed lattice. Each cell is a periodic stack of 200 to 350 atoms or so, and a charge's images are corrected for in a model of layered dielectrics. Each charge has the lowest form that a search found near that site with the charge kept at the defect. Where a level lies outside the stack's gap, one of its charges is only metastable, and may lie several eV over a form that gives its carrier to the bands. A layer's band edges are calculated apart, in the same functional on a k-mesh, and lined up by the potential at its inner atoms. They are the bulk material's, and lack a thin layer's confinement, though a monolayer's are those of the lone sheet. A crystal's have r²SCAN's shift from spin–orbit coupling, which nothing else has, and a glass's lie in the tails of its bands. Against 10 measured levels of dangling bonds at Si and SiC under SiO₂, HSE06 was 0.58 eV off on average (28% of the gap). That failed our check, as it did no better between like cases than predicting no change. On Si its +1/0 levels were on average 0.31 eV too low (28%), and its 0/−1 levels 0.13 eV too high (12%). On SiC those of a C adatom over a second-layer C, which may not be the measured centre, were 2.01 eV too high (62%). Against 46 measured levels of main-group defects in bulk crystals, placed in the middle of such stacks' channels, HSE06 gave a value for 43, and was 0.13 eV off on average (7% of the gap). That missed our marks, but beat predicting no change between like cases. Against 24 measured levels of transition metals placed likewise, HSE06 was 0.18 eV off on average (13% of the gap). That passed our check. Against 7 measured valence offsets of heterojunctions, HSE06 was 0.12 eV off on average (23% of their size). That missed our marks, but beat predicting no change between like cases. HSE06's isotropic hyperfine couplings were a median of 22% from 9 measured ones. That missed our marks, but beat predicting no change between like cases."], "members": [{"member": "1.6 Å into the Al₀.₂₅Ga₀.₇₅N from interface 1, the Ga face, (0001), of GaN under Al₀.₂₅Ga₀.₇₅N (at Al177, which was bonded to four N)", "note": "In HSE06's charge +4, +3 and +2 a neighbouring N has moved into the vacant site and left its own, which makes another defect. So a level between such a charge and another joins two different defects. ", "HSE06": 1.43, "HISS": 1.71, "TASK": 0.94, "r²SCAN": 0.97}, {"member": "4.2 Å into the Al₀.₂₅Ga₀.₇₅N from interface 1, the Ga face, (0001), of GaN under Al₀.₂₅Ga₀.₇₅N (at Al210, which was bonded to four N)", "note": "In HSE06's charge +4, +3 and +2 a neighbouring N has moved into the vacant site and left its own, which makes another defect. So a level between such a charge and another joins two different defects. ", "HSE06": 1.44, "HISS": 1.71, "TASK": 0.95, "r²SCAN": 0.99}, {"member": "6.1 Å into the Al₀.₂₅Ga₀.₇₅N from interface 2, the N face, (000-1), of GaN against Al₀.₂₅Ga₀.₇₅N (at Al241, which was bonded to four N)", "note": "Its own record counts from the other face of GaN, whose edge differs by +0.11 eV in HSE06. In HSE06's charge +4, +3 and +2 a neighbouring N has moved into the vacant site and left its own, which makes another defect. So a level between such a charge and another joins two different defects.", "HSE06": 1.46, "HISS": 1.74, "TASK": 0.97, "r²SCAN": 1.01}], "agreement": {"margin": 0.05, "HISS against HSE06": {"on_each_member's_sign": {"agree": 3, "disagree": 0}, "on_each_pair's_order": {"agree": 0, "disagree": 0, "too_close_to_tell": 3}, "mean_difference": 0.277, "mean_absolute_difference_as_percent_of_the_mean_size": 19.2, "mean_absolute_difference_in_changes_between_members_as_percent_of_their_mean_size": null}, "TASK against HSE06": {"on_each_member's_sign": {"agree": 3, "disagree": 0}, "on_each_pair's_order": {"agree": 0, "disagree": 0, "too_close_to_tell": 3}, "mean_difference": -0.49, "mean_absolute_difference_as_percent_of_the_mean_size": 33.9, "mean_absolute_difference_in_changes_between_members_as_percent_of_their_mean_size": null}, "r²SCAN against HSE06": {"on_each_member's_sign": {"agree": 3, "disagree": 0}, "on_each_pair's_order": {"agree": 0, "disagree": 0, "too_close_to_tell": 3}, "mean_difference": -0.453, "mean_absolute_difference_as_percent_of_the_mean_size": 31.4, "mean_absolute_difference_in_changes_between_members_as_percent_of_their_mean_size": null}}}, {"quantity": "the level −1/−2, in eV over the valence edge of GaN", "methods_and_checks": ["Plane-wave PAW DFT, with waves that fade out about a cutoff of 510 eV and end at 561, the one k-point (¼, ¼, ¼) and 0.01 eV of Gaussian smearing. The meta-GGA r²SCAN and the screened hybrid HSE06 each relaxed all the atoms, at a fixed lattice. Each cell is a periodic stack of 200 to 350 atoms or so, and a charge's images are corrected for in a model of layered dielectrics. Each charge has the lowest form that a search found near that site with the charge kept at the defect. Where a level lies outside the stack's gap, one of its charges is only metastable, and may lie several eV over a form that gives its carrier to the bands. A layer's band edges are calculated apart, in the same functional on a k-mesh, and lined up by the potential at its inner atoms. They are the bulk material's, and lack a thin layer's confinement, though a monolayer's are those of the lone sheet. A crystal's have r²SCAN's shift from spin–orbit coupling, which nothing else has, and a glass's lie in the tails of its bands. Against 10 measured levels of dangling bonds at Si and SiC under SiO₂, HSE06 was 0.58 eV off on average (28% of the gap). That failed our check, as it did no better between like cases than predicting no change. On Si its +1/0 levels were on average 0.31 eV too low (28%), and its 0/−1 levels 0.13 eV too high (12%). On SiC those of a C adatom over a second-layer C, which may not be the measured centre, were 2.01 eV too high (62%). Against 46 measured levels of main-group defects in bulk crystals, placed in the middle of such stacks' channels, HSE06 gave a value for 43, and was 0.13 eV off on average (7% of the gap). That missed our marks, but beat predicting no change between like cases. Against 24 measured levels of transition metals placed likewise, HSE06 was 0.18 eV off on average (13% of the gap). That passed our check. Against 7 measured valence offsets of heterojunctions, HSE06 was 0.12 eV off on average (23% of their size). That missed our marks, but beat predicting no change between like cases. HSE06's isotropic hyperfine couplings were a median of 22% from 9 measured ones. That missed our marks, but beat predicting no change between like cases."], "members": [{"member": "1.6 Å into the Al₀.₂₅Ga₀.₇₅N from interface 1, the Ga face, (0001), of GaN under Al₀.₂₅Ga₀.₇₅N (at Al177, which was bonded to four N)", "note": "In HSE06's charge +4, +3 and +2 a neighbouring N has moved into the vacant site and left its own, which makes another defect. So a level between such a charge and another joins two different defects. ", "HSE06": 1.79, "HISS": 2.22, "TASK": 1.31, "r²SCAN": 1.34}, {"member": "4.2 Å into the Al₀.₂₅Ga₀.₇₅N from interface 1, the Ga face, (0001), of GaN under Al₀.₂₅Ga₀.₇₅N (at Al210, which was bonded to four N)", "note": "In HSE06's charge +4, +3 and +2 a neighbouring N has moved into the vacant site and left its own, which makes another defect. So a level between such a charge and another joins two different defects. ", "HSE06": 1.82, "HISS": 2.25, "TASK": 1.34, "r²SCAN": 1.37}, {"member": "6.1 Å into the Al₀.₂₅Ga₀.₇₅N from interface 2, the N face, (000-1), of GaN against Al₀.₂₅Ga₀.₇₅N (at Al241, which was bonded to four N)", "note": "Its own record counts from the other face of GaN, whose edge differs by +0.11 eV in HSE06. In HSE06's charge +4, +3 and +2 a neighbouring N has moved into the vacant site and left its own, which makes another defect. So a level between such a charge and another joins two different defects.", "HSE06": 1.86, "HISS": 2.29, "TASK": 1.38, "r²SCAN": 1.41}], "agreement": {"margin": 0.05, "HISS against HSE06": {"on_each_member's_sign": {"agree": 3, "disagree": 0}, "on_each_pair's_order": {"agree": 1, "disagree": 0, "too_close_to_tell": 2}, "mean_difference": 0.43, "mean_absolute_difference_as_percent_of_the_mean_size": 23.6, "mean_absolute_difference_in_changes_between_members_as_percent_of_their_mean_size": null}, "TASK against HSE06": {"on_each_member's_sign": {"agree": 3, "disagree": 0}, "on_each_pair's_order": {"agree": 1, "disagree": 0, "too_close_to_tell": 2}, "mean_difference": -0.48, "mean_absolute_difference_as_percent_of_the_mean_size": 26.3, "mean_absolute_difference_in_changes_between_members_as_percent_of_their_mean_size": null}, "r²SCAN against HSE06": {"on_each_member's_sign": {"agree": 3, "disagree": 0}, "on_each_pair's_order": {"agree": 1, "disagree": 0, "too_close_to_tell": 2}, "mean_difference": -0.45, "mean_absolute_difference_as_percent_of_the_mean_size": 24.7, "mean_absolute_difference_in_changes_between_members_as_percent_of_their_mean_size": null}}}, {"quantity": "the level −2/−3, in eV over the valence edge of GaN", "methods_and_checks": ["Plane-wave PAW DFT, with waves that fade out about a cutoff of 510 eV and end at 561, the one k-point (¼, ¼, ¼) and 0.01 eV of Gaussian smearing. The meta-GGA r²SCAN and the screened hybrid HSE06 each relaxed all the atoms, at a fixed lattice. Each cell is a periodic stack of 200 to 350 atoms or so, and a charge's images are corrected for in a model of layered dielectrics. Each charge has the lowest form that a search found near that site with the charge kept at the defect. Where a level lies outside the stack's gap, one of its charges is only metastable, and may lie several eV over a form that gives its carrier to the bands. A layer's band edges are calculated apart, in the same functional on a k-mesh, and lined up by the potential at its inner atoms. They are the bulk material's, and lack a thin layer's confinement, though a monolayer's are those of the lone sheet. A crystal's have r²SCAN's shift from spin–orbit coupling, which nothing else has, and a glass's lie in the tails of its bands. Against 10 measured levels of dangling bonds at Si and SiC under SiO₂, HSE06 was 0.58 eV off on average (28% of the gap). That failed our check, as it did no better between like cases than predicting no change. On Si its +1/0 levels were on average 0.31 eV too low (28%), and its 0/−1 levels 0.13 eV too high (12%). On SiC those of a C adatom over a second-layer C, which may not be the measured centre, were 2.01 eV too high (62%). Against 46 measured levels of main-group defects in bulk crystals, placed in the middle of such stacks' channels, HSE06 gave a value for 43, and was 0.13 eV off on average (7% of the gap). That missed our marks, but beat predicting no change between like cases. Against 24 measured levels of transition metals placed likewise, HSE06 was 0.18 eV off on average (13% of the gap). That passed our check. Against 7 measured valence offsets of heterojunctions, HSE06 was 0.12 eV off on average (23% of their size). That missed our marks, but beat predicting no change between like cases. HSE06's isotropic hyperfine couplings were a median of 22% from 9 measured ones. That missed our marks, but beat predicting no change between like cases."], "members": [{"member": "1.6 Å into the Al₀.₂₅Ga₀.₇₅N from interface 1, the Ga face, (0001), of GaN under Al₀.₂₅Ga₀.₇₅N (at Al177, which was bonded to four N)", "note": "In HSE06's charge +4, +3 and +2 a neighbouring N has moved into the vacant site and left its own, which makes another defect. So a level between such a charge and another joins two different defects. ", "HSE06": 2.12, "HISS": 2.6, "TASK": 1.67, "r²SCAN": 1.66}, {"member": "4.2 Å into the Al₀.₂₅Ga₀.₇₅N from interface 1, the Ga face, (0001), of GaN under Al₀.₂₅Ga₀.₇₅N (at Al210, which was bonded to four N)", "note": "In HSE06's charge +4, +3 and +2 a neighbouring N has moved into the vacant site and left its own, which makes another defect. So a level between such a charge and another joins two different defects. ", "HSE06": 2.13, "HISS": 2.61, "TASK": 1.69, "r²SCAN": 1.67}, {"member": "6.1 Å into the Al₀.₂₅Ga₀.₇₅N from interface 2, the N face, (000-1), of GaN against Al₀.₂₅Ga₀.₇₅N (at Al241, which was bonded to four N)", "note": "Its own record counts from the other face of GaN, whose edge differs by +0.11 eV in HSE06. In HSE06's charge +4, +3 and +2 a neighbouring N has moved into the vacant site and left its own, which makes another defect. So a level between such a charge and another joins two different defects.", "HSE06": 2.16, "HISS": 2.64, "TASK": 1.72, "r²SCAN": 1.72}], "agreement": {"margin": 0.05, "HISS against HSE06": {"on_each_member's_sign": {"agree": 3, "disagree": 0}, "on_each_pair's_order": {"agree": 0, "disagree": 0, "too_close_to_tell": 3}, "mean_difference": 0.48, "mean_absolute_difference_as_percent_of_the_mean_size": 22.5, "mean_absolute_difference_in_changes_between_members_as_percent_of_their_mean_size": null}, "TASK against HSE06": {"on_each_member's_sign": {"agree": 3, "disagree": 0}, "on_each_pair's_order": {"agree": 0, "disagree": 0, "too_close_to_tell": 3}, "mean_difference": -0.443, "mean_absolute_difference_as_percent_of_the_mean_size": 20.7, "mean_absolute_difference_in_changes_between_members_as_percent_of_their_mean_size": null}, "r²SCAN against HSE06": {"on_each_member's_sign": {"agree": 3, "disagree": 0}, "on_each_pair's_order": {"agree": 0, "disagree": 0, "too_close_to_tell": 3}, "mean_difference": -0.453, "mean_absolute_difference_as_percent_of_the_mean_size": 21.2, "mean_absolute_difference_in_changes_between_members_as_percent_of_their_mean_size": null}}}, {"quantity": "the formation energy of charge +4, in eV, with atoms exchanged with their elements and the Fermi level at the valence edge of GaN", "methods_and_checks": ["Plane-wave PAW DFT, with waves that fade out about a cutoff of 510 eV and end at 561, the one k-point (¼, ¼, ¼) and 0.01 eV of Gaussian smearing. The meta-GGA r²SCAN and the screened hybrid HSE06 each relaxed all the atoms, at a fixed lattice. Each cell is a periodic stack of 200 to 350 atoms or so, and a charge's images are corrected for in a model of layered dielectrics. Each charge has the lowest form that a search found near that site with the charge kept at the defect. Where a level lies outside the stack's gap, one of its charges is only metastable, and may lie several eV over a form that gives its carrier to the bands. A layer's band edges are calculated apart, in the same functional on a k-mesh, and lined up by the potential at its inner atoms. They are the bulk material's, and lack a thin layer's confinement, though a monolayer's are those of the lone sheet. A crystal's have r²SCAN's shift from spin–orbit coupling, which nothing else has, and a glass's lie in the tails of its bands. Against 10 measured levels of dangling bonds at Si and SiC under SiO₂, HSE06 was 0.58 eV off on average (28% of the gap). That failed our check, as it did no better between like cases than predicting no change. On Si its +1/0 levels were on average 0.31 eV too low (28%), and its 0/−1 levels 0.13 eV too high (12%). On SiC those of a C adatom over a second-layer C, which may not be the measured centre, were 2.01 eV too high (62%). Against 46 measured levels of main-group defects in bulk crystals, placed in the middle of such stacks' channels, HSE06 gave a value for 43, and was 0.13 eV off on average (7% of the gap). That missed our marks, but beat predicting no change between like cases. Against 24 measured levels of transition metals placed likewise, HSE06 was 0.18 eV off on average (13% of the gap). That passed our check. Against 7 measured valence offsets of heterojunctions, HSE06 was 0.12 eV off on average (23% of their size). That missed our marks, but beat predicting no change between like cases. HSE06's isotropic hyperfine couplings were a median of 22% from 9 measured ones. That missed our marks, but beat predicting no change between like cases."], "members": [{"member": "1.6 Å into the Al₀.₂₅Ga₀.₇₅N from interface 1, the Ga face, (0001), of GaN under Al₀.₂₅Ga₀.₇₅N (at Al177, which was bonded to four N)", "note": "In HSE06's charge +4, +3 and +2 a neighbouring N has moved into the vacant site and left its own, which makes another defect. So a level between such a charge and another joins two different defects. ", "HSE06": 7.0, "HISS": 6.16, "r²SCAN": 9.22}, {"member": "4.2 Å into the Al₀.₂₅Ga₀.₇₅N from interface 1, the Ga face, (0001), of GaN under Al₀.₂₅Ga₀.₇₅N (at Al210, which was bonded to four N)", "note": "In HSE06's charge +4, +3 and +2 a neighbouring N has moved into the vacant site and left its own, which makes another defect. So a level between such a charge and another joins two different defects. ", "HSE06": 6.92, "HISS": 6.09, "r²SCAN": 9.3}, {"member": "6.1 Å into the Al₀.₂₅Ga₀.₇₅N from interface 2, the N face, (000-1), of GaN against Al₀.₂₅Ga₀.₇₅N (at Al241, which was bonded to four N)", "note": "Its own record counts from the other face of GaN, whose edge differs by +0.11 eV in HSE06. In HSE06's charge +4, +3 and +2 a neighbouring N has moved into the vacant site and left its own, which makes another defect. So a level between such a charge and another joins two different defects.", "HSE06": 6.8, "HISS": 5.98, "r²SCAN": 9.2}], "agreement": {"margin": 0.05, "all methods": {"on_each_member's_sign": {"agree": 3, "disagree": 0}, "on_each_pair's_order": {"agree": 1, "disagree": 1, "too_close_to_tell": 1}}, "HISS against HSE06": {"on_each_member's_sign": {"agree": 3, "disagree": 0}, "on_each_pair's_order": {"agree": 3, "disagree": 0}, "mean_difference": -0.83, "mean_absolute_difference_as_percent_of_the_mean_size": 12.0, "mean_absolute_difference_in_changes_between_members_as_percent_of_their_mean_size": 10.0}, "r²SCAN against HSE06": {"on_each_member's_sign": {"agree": 3, "disagree": 0}, "on_each_pair's_order": {"agree": 1, "disagree": 1, "too_close_to_tell": 1}, "mean_difference": 2.33, "mean_absolute_difference_as_percent_of_the_mean_size": 33.8, "mean_absolute_difference_in_changes_between_members_as_percent_of_their_mean_size": 90.0}}}, {"quantity": "the formation energy of charge +3, in eV, with atoms exchanged with their elements and the Fermi level at the valence edge of GaN", "methods_and_checks": ["Plane-wave PAW DFT, with waves that fade out about a cutoff of 510 eV and end at 561, the one k-point (¼, ¼, ¼) and 0.01 eV of Gaussian smearing. The meta-GGA r²SCAN and the screened hybrid HSE06 each relaxed all the atoms, at a fixed lattice. Each cell is a periodic stack of 200 to 350 atoms or so, and a charge's images are corrected for in a model of layered dielectrics. Each charge has the lowest form that a search found near that site with the charge kept at the defect. Where a level lies outside the stack's gap, one of its charges is only metastable, and may lie several eV over a form that gives its carrier to the bands. A layer's band edges are calculated apart, in the same functional on a k-mesh, and lined up by the potential at its inner atoms. They are the bulk material's, and lack a thin layer's confinement, though a monolayer's are those of the lone sheet. A crystal's have r²SCAN's shift from spin–orbit coupling, which nothing else has, and a glass's lie in the tails of its bands. Against 10 measured levels of dangling bonds at Si and SiC under SiO₂, HSE06 was 0.58 eV off on average (28% of the gap). That failed our check, as it did no better between like cases than predicting no change. On Si its +1/0 levels were on average 0.31 eV too low (28%), and its 0/−1 levels 0.13 eV too high (12%). On SiC those of a C adatom over a second-layer C, which may not be the measured centre, were 2.01 eV too high (62%). Against 46 measured levels of main-group defects in bulk crystals, placed in the middle of such stacks' channels, HSE06 gave a value for 43, and was 0.13 eV off on average (7% of the gap). That missed our marks, but beat predicting no change between like cases. Against 24 measured levels of transition metals placed likewise, HSE06 was 0.18 eV off on average (13% of the gap). That passed our check. Against 7 measured valence offsets of heterojunctions, HSE06 was 0.12 eV off on average (23% of their size). That missed our marks, but beat predicting no change between like cases. HSE06's isotropic hyperfine couplings were a median of 22% from 9 measured ones. That missed our marks, but beat predicting no change between like cases."], "members": [{"member": "1.6 Å into the Al₀.₂₅Ga₀.₇₅N from interface 1, the Ga face, (0001), of GaN under Al₀.₂₅Ga₀.₇₅N (at Al177, which was bonded to four N)", "note": "In HSE06's charge +4, +3 and +2 a neighbouring N has moved into the vacant site and left its own, which makes another defect. So a level between such a charge and another joins two different defects. ", "HSE06": 7.03, "HISS": 6.63, "r²SCAN": 8.92}, {"member": "4.2 Å into the Al₀.₂₅Ga₀.₇₅N from interface 1, the Ga face, (0001), of GaN under Al₀.₂₅Ga₀.₇₅N (at Al210, which was bonded to four N)", "note": "In HSE06's charge +4, +3 and +2 a neighbouring N has moved into the vacant site and left its own, which makes another defect. So a level between such a charge and another joins two different defects. ", "HSE06": 7.01, "HISS": 6.62, "r²SCAN": 8.88}, {"member": "6.1 Å into the Al₀.₂₅Ga₀.₇₅N from interface 2, the N face, (000-1), of GaN against Al₀.₂₅Ga₀.₇₅N (at Al241, which was bonded to four N)", "note": "Its own record counts from the other face of GaN, whose edge differs by +0.11 eV in HSE06. In HSE06's charge +4, +3 and +2 a neighbouring N has moved into the vacant site and left its own, which makes another defect. So a level between such a charge and another joins two different defects.", "HSE06": 6.88, "HISS": 6.49, "r²SCAN": 8.77}], "agreement": {"margin": 0.05, "all methods": {"on_each_member's_sign": {"agree": 3, "disagree": 0}, "on_each_pair's_order": {"agree": 2, "disagree": 0, "too_close_to_tell": 1}}, "HISS against HSE06": {"on_each_member's_sign": {"agree": 3, "disagree": 0}, "on_each_pair's_order": {"agree": 2, "disagree": 0, "too_close_to_tell": 1}, "mean_difference": -0.393, "mean_absolute_difference_as_percent_of_the_mean_size": 5.6, "mean_absolute_difference_in_changes_between_members_as_percent_of_their_mean_size": 6.7}, "r²SCAN against HSE06": {"on_each_member's_sign": {"agree": 3, "disagree": 0}, "on_each_pair's_order": {"agree": 2, "disagree": 0, "too_close_to_tell": 1}, "mean_difference": 1.88, "mean_absolute_difference_as_percent_of_the_mean_size": 27.0, "mean_absolute_difference_in_changes_between_members_as_percent_of_their_mean_size": 13.3}}}, {"quantity": "the formation energy of charge +2, in eV, with atoms exchanged with their elements and the Fermi level at the valence edge of GaN", "methods_and_checks": ["Plane-wave PAW DFT, with waves that fade out about a cutoff of 510 eV and end at 561, the one k-point (¼, ¼, ¼) and 0.01 eV of Gaussian smearing. The meta-GGA r²SCAN and the screened hybrid HSE06 each relaxed all the atoms, at a fixed lattice. Each cell is a periodic stack of 200 to 350 atoms or so, and a charge's images are corrected for in a model of layered dielectrics. Each charge has the lowest form that a search found near that site with the charge kept at the defect. Where a level lies outside the stack's gap, one of its charges is only metastable, and may lie several eV over a form that gives its carrier to the bands. A layer's band edges are calculated apart, in the same functional on a k-mesh, and lined up by the potential at its inner atoms. They are the bulk material's, and lack a thin layer's confinement, though a monolayer's are those of the lone sheet. A crystal's have r²SCAN's shift from spin–orbit coupling, which nothing else has, and a glass's lie in the tails of its bands. Against 10 measured levels of dangling bonds at Si and SiC under SiO₂, HSE06 was 0.58 eV off on average (28% of the gap). That failed our check, as it did no better between like cases than predicting no change. On Si its +1/0 levels were on average 0.31 eV too low (28%), and its 0/−1 levels 0.13 eV too high (12%). On SiC those of a C adatom over a second-layer C, which may not be the measured centre, were 2.01 eV too high (62%). Against 46 measured levels of main-group defects in bulk crystals, placed in the middle of such stacks' channels, HSE06 gave a value for 43, and was 0.13 eV off on average (7% of the gap). That missed our marks, but beat predicting no change between like cases. Against 24 measured levels of transition metals placed likewise, HSE06 was 0.18 eV off on average (13% of the gap). That passed our check. Against 7 measured valence offsets of heterojunctions, HSE06 was 0.12 eV off on average (23% of their size). That missed our marks, but beat predicting no change between like cases. HSE06's isotropic hyperfine couplings were a median of 22% from 9 measured ones. That missed our marks, but beat predicting no change between like cases."], "members": [{"member": "1.6 Å into the Al₀.₂₅Ga₀.₇₅N from interface 1, the Ga face, (0001), of GaN under Al₀.₂₅Ga₀.₇₅N (at Al177, which was bonded to four N)", "note": "In HSE06's charge +4, +3 and +2 a neighbouring N has moved into the vacant site and left its own, which makes another defect. So a level between such a charge and another joins two different defects. ", "HSE06": 7.99, "HISS": 8.23, "r²SCAN": 9.31}, {"member": "4.2 Å into the Al₀.₂₅Ga₀.₇₅N from interface 1, the Ga face, (0001), of GaN under Al₀.₂₅Ga₀.₇₅N (at Al210, which was bonded to four N)", "note": "In HSE06's charge +4, +3 and +2 a neighbouring N has moved into the vacant site and left its own, which makes another defect. So a level between such a charge and another joins two different defects. ", "HSE06": 7.91, "HISS": 8.15, "r²SCAN": 9.23}, {"member": "6.1 Å into the Al₀.₂₅Ga₀.₇₅N from interface 2, the N face, (000-1), of GaN against Al₀.₂₅Ga₀.₇₅N (at Al241, which was bonded to four N)", "note": "Its own record counts from the other face of GaN, whose edge differs by +0.11 eV in HSE06. In HSE06's charge +4, +3 and +2 a neighbouring N has moved into the vacant site and left its own, which makes another defect. So a level between such a charge and another joins two different defects.", "HSE06": 7.86, "HISS": 8.11, "r²SCAN": 9.18}], "agreement": {"margin": 0.05, "all methods": {"on_each_member's_sign": {"agree": 3, "disagree": 0}, "on_each_pair's_order": {"agree": 2, "disagree": 0, "too_close_to_tell": 1}}, "HISS against HSE06": {"on_each_member's_sign": {"agree": 3, "disagree": 0}, "on_each_pair's_order": {"agree": 2, "disagree": 0, "too_close_to_tell": 1}, "mean_difference": 0.243, "mean_absolute_difference_as_percent_of_the_mean_size": 3.1, "mean_absolute_difference_in_changes_between_members_as_percent_of_their_mean_size": 7.7}, "r²SCAN against HSE06": {"on_each_member's_sign": {"agree": 3, "disagree": 0}, "on_each_pair's_order": {"agree": 2, "disagree": 0, "too_close_to_tell": 1}, "mean_difference": 1.32, "mean_absolute_difference_as_percent_of_the_mean_size": 16.7, "mean_absolute_difference_in_changes_between_members_as_percent_of_their_mean_size": 0.0}}}, {"quantity": "the formation energy of charge +1, in eV, with atoms exchanged with their elements and the Fermi level at the valence edge of GaN", "methods_and_checks": ["Plane-wave PAW DFT, with waves that fade out about a cutoff of 510 eV and end at 561, the one k-point (¼, ¼, ¼) and 0.01 eV of Gaussian smearing. The meta-GGA r²SCAN and the screened hybrid HSE06 each relaxed all the atoms, at a fixed lattice. Each cell is a periodic stack of 200 to 350 atoms or so, and a charge's images are corrected for in a model of layered dielectrics. Each charge has the lowest form that a search found near that site with the charge kept at the defect. Where a level lies outside the stack's gap, one of its charges is only metastable, and may lie several eV over a form that gives its carrier to the bands. A layer's band edges are calculated apart, in the same functional on a k-mesh, and lined up by the potential at its inner atoms. They are the bulk material's, and lack a thin layer's confinement, though a monolayer's are those of the lone sheet. A crystal's have r²SCAN's shift from spin–orbit coupling, which nothing else has, and a glass's lie in the tails of its bands. Against 10 measured levels of dangling bonds at Si and SiC under SiO₂, HSE06 was 0.58 eV off on average (28% of the gap). That failed our check, as it did no better between like cases than predicting no change. On Si its +1/0 levels were on average 0.31 eV too low (28%), and its 0/−1 levels 0.13 eV too high (12%). On SiC those of a C adatom over a second-layer C, which may not be the measured centre, were 2.01 eV too high (62%). Against 46 measured levels of main-group defects in bulk crystals, placed in the middle of such stacks' channels, HSE06 gave a value for 43, and was 0.13 eV off on average (7% of the gap). That missed our marks, but beat predicting no change between like cases. Against 24 measured levels of transition metals placed likewise, HSE06 was 0.18 eV off on average (13% of the gap). That passed our check. Against 7 measured valence offsets of heterojunctions, HSE06 was 0.12 eV off on average (23% of their size). That missed our marks, but beat predicting no change between like cases. HSE06's isotropic hyperfine couplings were a median of 22% from 9 measured ones. That missed our marks, but beat predicting no change between like cases."], "members": [{"member": "1.6 Å into the Al₀.₂₅Ga₀.₇₅N from interface 1, the Ga face, (0001), of GaN under Al₀.₂₅Ga₀.₇₅N (at Al177, which was bonded to four N)", "note": "In HSE06's charge +4, +3 and +2 a neighbouring N has moved into the vacant site and left its own, which makes another defect. So a level between such a charge and another joins two different defects. ", "HSE06": 8.97, "HISS": 8.59, "r²SCAN": 9.3}, {"member": "4.2 Å into the Al₀.₂₅Ga₀.₇₅N from interface 1, the Ga face, (0001), of GaN under Al₀.₂₅Ga₀.₇₅N (at Al210, which was bonded to four N)", "note": "In HSE06's charge +4, +3 and +2 a neighbouring N has moved into the vacant site and left its own, which makes another defect. So a level between such a charge and another joins two different defects. ", "HSE06": 8.97, "HISS": 8.6, "r²SCAN": 9.29}, {"member": "6.1 Å into the Al₀.₂₅Ga₀.₇₅N from interface 2, the N face, (000-1), of GaN against Al₀.₂₅Ga₀.₇₅N (at Al241, which was bonded to four N)", "note": "Its own record counts from the other face of GaN, whose edge differs by +0.11 eV in HSE06. In HSE06's charge +4, +3 and +2 a neighbouring N has moved into the vacant site and left its own, which makes another defect. So a level between such a charge and another joins two different defects.", "HSE06": 8.97, "HISS": 8.6, "r²SCAN": 9.28}], "agreement": {"margin": 0.05, "all methods": {"on_each_member's_sign": {"agree": 3, "disagree": 0}, "on_each_pair's_order": {"agree": 0, "disagree": 0, "too_close_to_tell": 3}}, "HISS against HSE06": {"on_each_member's_sign": {"agree": 3, "disagree": 0}, "on_each_pair's_order": {"agree": 0, "disagree": 0, "too_close_to_tell": 3}, "mean_difference": -0.373, "mean_absolute_difference_as_percent_of_the_mean_size": 4.2, "mean_absolute_difference_in_changes_between_members_as_percent_of_their_mean_size": null}, "r²SCAN against HSE06": {"on_each_member's_sign": {"agree": 3, "disagree": 0}, "on_each_pair's_order": {"agree": 0, "disagree": 0, "too_close_to_tell": 3}, "mean_difference": 0.32, "mean_absolute_difference_as_percent_of_the_mean_size": 3.6, "mean_absolute_difference_in_changes_between_members_as_percent_of_their_mean_size": null}}}, {"quantity": "the formation energy of charge 0, in eV, with atoms exchanged with their elements", "methods_and_checks": ["Plane-wave PAW DFT, with waves that fade out about a cutoff of 510 eV and end at 561, the one k-point (¼, ¼, ¼) and 0.01 eV of Gaussian smearing. The meta-GGA r²SCAN and the screened hybrid HSE06 each relaxed all the atoms, at a fixed lattice. Each cell is a periodic stack of 200 to 350 atoms or so, and a charge's images are corrected for in a model of layered dielectrics. Each charge has the lowest form that a search found near that site with the charge kept at the defect. Where a level lies outside the stack's gap, one of its charges is only metastable, and may lie several eV over a form that gives its carrier to the bands. A layer's band edges are calculated apart, in the same functional on a k-mesh, and lined up by the potential at its inner atoms. They are the bulk material's, and lack a thin layer's confinement, though a monolayer's are those of the lone sheet. A crystal's have r²SCAN's shift from spin–orbit coupling, which nothing else has, and a glass's lie in the tails of its bands. Against 10 measured levels of dangling bonds at Si and SiC under SiO₂, HSE06 was 0.58 eV off on average (28% of the gap). That failed our check, as it did no better between like cases than predicting no change. On Si its +1/0 levels were on average 0.31 eV too low (28%), and its 0/−1 levels 0.13 eV too high (12%). On SiC those of a C adatom over a second-layer C, which may not be the measured centre, were 2.01 eV too high (62%). Against 46 measured levels of main-group defects in bulk crystals, placed in the middle of such stacks' channels, HSE06 gave a value for 43, and was 0.13 eV off on average (7% of the gap). That missed our marks, but beat predicting no change between like cases. Against 24 measured levels of transition metals placed likewise, HSE06 was 0.18 eV off on average (13% of the gap). That passed our check. Against 7 measured valence offsets of heterojunctions, HSE06 was 0.12 eV off on average (23% of their size). That missed our marks, but beat predicting no change between like cases. HSE06's isotropic hyperfine couplings were a median of 22% from 9 measured ones. That missed our marks, but beat predicting no change between like cases."], "members": [{"member": "1.6 Å into the Al₀.₂₅Ga₀.₇₅N from interface 1, the Ga face, (0001), of GaN under Al₀.₂₅Ga₀.₇₅N (at Al177, which was bonded to four N)", "note": "In HSE06's charge +4, +3 and +2 a neighbouring N has moved into the vacant site and left its own, which makes another defect. So a level between such a charge and another joins two different defects. ", "HSE06": 9.7, "HISS": 10.06, "r²SCAN": 9.35}, {"member": "4.2 Å into the Al₀.₂₅Ga₀.₇₅N from interface 1, the Ga face, (0001), of GaN under Al₀.₂₅Ga₀.₇₅N (at Al210, which was bonded to four N)", "note": "In HSE06's charge +4, +3 and +2 a neighbouring N has moved into the vacant site and left its own, which makes another defect. So a level between such a charge and another joins two different defects. ", "HSE06": 9.71, "HISS": 10.08, "r²SCAN": 9.35}, {"member": "6.1 Å into the Al₀.₂₅Ga₀.₇₅N from interface 2, the N face, (000-1), of GaN against Al₀.₂₅Ga₀.₇₅N (at Al241, which was bonded to four N)", "note": "Its own record counts from the other face of GaN, whose edge differs by +0.11 eV in HSE06. In HSE06's charge +4, +3 and +2 a neighbouring N has moved into the vacant site and left its own, which makes another defect. So a level between such a charge and another joins two different defects.", "HSE06": 9.72, "HISS": 10.1, "r²SCAN": 9.37}], "agreement": {"margin": 0.05, "all methods": {"on_each_member's_sign": {"agree": 3, "disagree": 0}, "on_each_pair's_order": {"agree": 0, "disagree": 0, "too_close_to_tell": 3}}, "HISS against HSE06": {"on_each_member's_sign": {"agree": 3, "disagree": 0}, "on_each_pair's_order": {"agree": 0, "disagree": 0, "too_close_to_tell": 3}, "mean_difference": 0.37, "mean_absolute_difference_as_percent_of_the_mean_size": 3.8, "mean_absolute_difference_in_changes_between_members_as_percent_of_their_mean_size": null}, "r²SCAN against HSE06": {"on_each_member's_sign": {"agree": 3, "disagree": 0}, "on_each_pair's_order": {"agree": 0, "disagree": 0, "too_close_to_tell": 3}, "mean_difference": -0.353, "mean_absolute_difference_as_percent_of_the_mean_size": 3.6, "mean_absolute_difference_in_changes_between_members_as_percent_of_their_mean_size": null}}}, {"quantity": "the formation energy of charge −1, in eV, with atoms exchanged with their elements and the Fermi level at the valence edge of GaN", "methods_and_checks": ["Plane-wave PAW DFT, with waves that fade out about a cutoff of 510 eV and end at 561, the one k-point (¼, ¼, ¼) and 0.01 eV of Gaussian smearing. The meta-GGA r²SCAN and the screened hybrid HSE06 each relaxed all the atoms, at a fixed lattice. Each cell is a periodic stack of 200 to 350 atoms or so, and a charge's images are corrected for in a model of layered dielectrics. Each charge has the lowest form that a search found near that site with the charge kept at the defect. Where a level lies outside the stack's gap, one of its charges is only metastable, and may lie several eV over a form that gives its carrier to the bands. A layer's band edges are calculated apart, in the same functional on a k-mesh, and lined up by the potential at its inner atoms. They are the bulk material's, and lack a thin layer's confinement, though a monolayer's are those of the lone sheet. A crystal's have r²SCAN's shift from spin–orbit coupling, which nothing else has, and a glass's lie in the tails of its bands. Against 10 measured levels of dangling bonds at Si and SiC under SiO₂, HSE06 was 0.58 eV off on average (28% of the gap). That failed our check, as it did no better between like cases than predicting no change. On Si its +1/0 levels were on average 0.31 eV too low (28%), and its 0/−1 levels 0.13 eV too high (12%). On SiC those of a C adatom over a second-layer C, which may not be the measured centre, were 2.01 eV too high (62%). Against 46 measured levels of main-group defects in bulk crystals, placed in the middle of such stacks' channels, HSE06 gave a value for 43, and was 0.13 eV off on average (7% of the gap). That missed our marks, but beat predicting no change between like cases. Against 24 measured levels of transition metals placed likewise, HSE06 was 0.18 eV off on average (13% of the gap). That passed our check. Against 7 measured valence offsets of heterojunctions, HSE06 was 0.12 eV off on average (23% of their size). That missed our marks, but beat predicting no change between like cases. HSE06's isotropic hyperfine couplings were a median of 22% from 9 measured ones. That missed our marks, but beat predicting no change between like cases."], "members": [{"member": "1.6 Å into the Al₀.₂₅Ga₀.₇₅N from interface 1, the Ga face, (0001), of GaN under Al₀.₂₅Ga₀.₇₅N (at Al177, which was bonded to four N)", "note": "In HSE06's charge +4, +3 and +2 a neighbouring N has moved into the vacant site and left its own, which makes another defect. So a level between such a charge and another joins two different defects. ", "HSE06": 11.13, "HISS": 11.77, "r²SCAN": 10.32}, {"member": "4.2 Å into the Al₀.₂₅Ga₀.₇₅N from interface 1, the Ga face, (0001), of GaN under Al₀.₂₅Ga₀.₇₅N (at Al210, which was bonded to four N)", "note": "In HSE06's charge +4, +3 and +2 a neighbouring N has moved into the vacant site and left its own, which makes another defect. So a level between such a charge and another joins two different defects. ", "HSE06": 11.15, "HISS": 11.8, "r²SCAN": 10.34}, {"member": "6.1 Å into the Al₀.₂₅Ga₀.₇₅N from interface 2, the N face, (000-1), of GaN against Al₀.₂₅Ga₀.₇₅N (at Al241, which was bonded to four N)", "note": "Its own record counts from the other face of GaN, whose edge differs by +0.11 eV in HSE06. In HSE06's charge +4, +3 and +2 a neighbouring N has moved into the vacant site and left its own, which makes another defect. So a level between such a charge and another joins two different defects.", "HSE06": 11.18, "HISS": 11.84, "r²SCAN": 10.38}], "agreement": {"margin": 0.05, "all methods": {"on_each_member's_sign": {"agree": 3, "disagree": 0}, "on_each_pair's_order": {"agree": 0, "disagree": 0, "too_close_to_tell": 3}}, "HISS against HSE06": {"on_each_member's_sign": {"agree": 3, "disagree": 0}, "on_each_pair's_order": {"agree": 0, "disagree": 0, "too_close_to_tell": 3}, "mean_difference": 0.65, "mean_absolute_difference_as_percent_of_the_mean_size": 5.8, "mean_absolute_difference_in_changes_between_members_as_percent_of_their_mean_size": null}, "r²SCAN against HSE06": {"on_each_member's_sign": {"agree": 3, "disagree": 0}, "on_each_pair's_order": {"agree": 0, "disagree": 0, "too_close_to_tell": 3}, "mean_difference": -0.807, "mean_absolute_difference_as_percent_of_the_mean_size": 7.2, "mean_absolute_difference_in_changes_between_members_as_percent_of_their_mean_size": null}}}, {"quantity": "the formation energy of charge −2, in eV, with atoms exchanged with their elements and the Fermi level at the valence edge of GaN", "methods_and_checks": ["Plane-wave PAW DFT, with waves that fade out about a cutoff of 510 eV and end at 561, the one k-point (¼, ¼, ¼) and 0.01 eV of Gaussian smearing. The meta-GGA r²SCAN and the screened hybrid HSE06 each relaxed all the atoms, at a fixed lattice. Each cell is a periodic stack of 200 to 350 atoms or so, and a charge's images are corrected for in a model of layered dielectrics. Each charge has the lowest form that a search found near that site with the charge kept at the defect. Where a level lies outside the stack's gap, one of its charges is only metastable, and may lie several eV over a form that gives its carrier to the bands. A layer's band edges are calculated apart, in the same functional on a k-mesh, and lined up by the potential at its inner atoms. They are the bulk material's, and lack a thin layer's confinement, though a monolayer's are those of the lone sheet. A crystal's have r²SCAN's shift from spin–orbit coupling, which nothing else has, and a glass's lie in the tails of its bands. Against 10 measured levels of dangling bonds at Si and SiC under SiO₂, HSE06 was 0.58 eV off on average (28% of the gap). That failed our check, as it did no better between like cases than predicting no change. On Si its +1/0 levels were on average 0.31 eV too low (28%), and its 0/−1 levels 0.13 eV too high (12%). On SiC those of a C adatom over a second-layer C, which may not be the measured centre, were 2.01 eV too high (62%). Against 46 measured levels of main-group defects in bulk crystals, placed in the middle of such stacks' channels, HSE06 gave a value for 43, and was 0.13 eV off on average (7% of the gap). That missed our marks, but beat predicting no change between like cases. Against 24 measured levels of transition metals placed likewise, HSE06 was 0.18 eV off on average (13% of the gap). That passed our check. Against 7 measured valence offsets of heterojunctions, HSE06 was 0.12 eV off on average (23% of their size). That missed our marks, but beat predicting no change between like cases. HSE06's isotropic hyperfine couplings were a median of 22% from 9 measured ones. That missed our marks, but beat predicting no change between like cases."], "members": [{"member": "1.6 Å into the Al₀.₂₅Ga₀.₇₅N from interface 1, the Ga face, (0001), of GaN under Al₀.₂₅Ga₀.₇₅N (at Al177, which was bonded to four N)", "note": "In HSE06's charge +4, +3 and +2 a neighbouring N has moved into the vacant site and left its own, which makes another defect. So a level between such a charge and another joins two different defects. ", "HSE06": 12.92, "HISS": 14.0, "r²SCAN": 11.66}, {"member": "4.2 Å into the Al₀.₂₅Ga₀.₇₅N from interface 1, the Ga face, (0001), of GaN under Al₀.₂₅Ga₀.₇₅N (at Al210, which was bonded to four N)", "note": "In HSE06's charge +4, +3 and +2 a neighbouring N has moved into the vacant site and left its own, which makes another defect. So a level between such a charge and another joins two different defects. ", "HSE06": 12.97, "HISS": 14.05, "r²SCAN": 11.71}, {"member": "6.1 Å into the Al₀.₂₅Ga₀.₇₅N from interface 2, the N face, (000-1), of GaN against Al₀.₂₅Ga₀.₇₅N (at Al241, which was bonded to four N)", "note": "Its own record counts from the other face of GaN, whose edge differs by +0.11 eV in HSE06. In HSE06's charge +4, +3 and +2 a neighbouring N has moved into the vacant site and left its own, which makes another defect. So a level between such a charge and another joins two different defects.", "HSE06": 13.05, "HISS": 14.12, "r²SCAN": 11.79}], "agreement": {"margin": 0.05, "all methods": {"on_each_member's_sign": {"agree": 3, "disagree": 0}, "on_each_pair's_order": {"agree": 2, "disagree": 0, "too_close_to_tell": 1}}, "HISS against HSE06": {"on_each_member's_sign": {"agree": 3, "disagree": 0}, "on_each_pair's_order": {"agree": 2, "disagree": 0, "too_close_to_tell": 1}, "mean_difference": 1.08, "mean_absolute_difference_as_percent_of_the_mean_size": 8.3, "mean_absolute_difference_in_changes_between_members_as_percent_of_their_mean_size": 7.7}, "r²SCAN against HSE06": {"on_each_member's_sign": {"agree": 3, "disagree": 0}, "on_each_pair's_order": {"agree": 2, "disagree": 0, "too_close_to_tell": 1}, "mean_difference": -1.26, "mean_absolute_difference_as_percent_of_the_mean_size": 9.7, "mean_absolute_difference_in_changes_between_members_as_percent_of_their_mean_size": 0.0}}}, {"quantity": "the formation energy of charge −3, in eV, with atoms exchanged with their elements and the Fermi level at the valence edge of GaN", "methods_and_checks": ["Plane-wave PAW DFT, with waves that fade out about a cutoff of 510 eV and end at 561, the one k-point (¼, ¼, ¼) and 0.01 eV of Gaussian smearing. The meta-GGA r²SCAN and the screened hybrid HSE06 each relaxed all the atoms, at a fixed lattice. Each cell is a periodic stack of 200 to 350 atoms or so, and a charge's images are corrected for in a model of layered dielectrics. Each charge has the lowest form that a search found near that site with the charge kept at the defect. Where a level lies outside the stack's gap, one of its charges is only metastable, and may lie several eV over a form that gives its carrier to the bands. A layer's band edges are calculated apart, in the same functional on a k-mesh, and lined up by the potential at its inner atoms. They are the bulk material's, and lack a thin layer's confinement, though a monolayer's are those of the lone sheet. A crystal's have r²SCAN's shift from spin–orbit coupling, which nothing else has, and a glass's lie in the tails of its bands. Against 10 measured levels of dangling bonds at Si and SiC under SiO₂, HSE06 was 0.58 eV off on average (28% of the gap). That failed our check, as it did no better between like cases than predicting no change. On Si its +1/0 levels were on average 0.31 eV too low (28%), and its 0/−1 levels 0.13 eV too high (12%). On SiC those of a C adatom over a second-layer C, which may not be the measured centre, were 2.01 eV too high (62%). Against 46 measured levels of main-group defects in bulk crystals, placed in the middle of such stacks' channels, HSE06 gave a value for 43, and was 0.13 eV off on average (7% of the gap). That missed our marks, but beat predicting no change between like cases. Against 24 measured levels of transition metals placed likewise, HSE06 was 0.18 eV off on average (13% of the gap). That passed our check. Against 7 measured valence offsets of heterojunctions, HSE06 was 0.12 eV off on average (23% of their size). That missed our marks, but beat predicting no change between like cases. HSE06's isotropic hyperfine couplings were a median of 22% from 9 measured ones. That missed our marks, but beat predicting no change between like cases."], "members": [{"member": "1.6 Å into the Al₀.₂₅Ga₀.₇₅N from interface 1, the Ga face, (0001), of GaN under Al₀.₂₅Ga₀.₇₅N (at Al177, which was bonded to four N)", "note": "In HSE06's charge +4, +3 and +2 a neighbouring N has moved into the vacant site and left its own, which makes another defect. So a level between such a charge and another joins two different defects. ", "HSE06": 15.04, "HISS": 16.6, "r²SCAN": 13.32}, {"member": "4.2 Å into the Al₀.₂₅Ga₀.₇₅N from interface 1, the Ga face, (0001), of GaN under Al₀.₂₅Ga₀.₇₅N (at Al210, which was bonded to four N)", "note": "In HSE06's charge +4, +3 and +2 a neighbouring N has moved into the vacant site and left its own, which makes another defect. So a level between such a charge and another joins two different defects. ", "HSE06": 15.09, "HISS": 16.65, "r²SCAN": 13.38}, {"member": "6.1 Å into the Al₀.₂₅Ga₀.₇₅N from interface 2, the N face, (000-1), of GaN against Al₀.₂₅Ga₀.₇₅N (at Al241, which was bonded to four N)", "note": "Its own record counts from the other face of GaN, whose edge differs by +0.11 eV in HSE06. In HSE06's charge +4, +3 and +2 a neighbouring N has moved into the vacant site and left its own, which makes another defect. So a level between such a charge and another joins two different defects.", "HSE06": 15.21, "HISS": 16.77, "r²SCAN": 13.5}], "agreement": {"margin": 0.05, "all methods": {"on_each_member's_sign": {"agree": 3, "disagree": 0}, "on_each_pair's_order": {"agree": 2, "disagree": 0, "too_close_to_tell": 1}}, "HISS against HSE06": {"on_each_member's_sign": {"agree": 3, "disagree": 0}, "on_each_pair's_order": {"agree": 2, "disagree": 0, "too_close_to_tell": 1}, "mean_difference": 1.56, "mean_absolute_difference_as_percent_of_the_mean_size": 10.3, "mean_absolute_difference_in_changes_between_members_as_percent_of_their_mean_size": 0.0}, "r²SCAN against HSE06": {"on_each_member's_sign": {"agree": 3, "disagree": 0}, "on_each_pair's_order": {"agree": 2, "disagree": 0, "too_close_to_tell": 1}, "mean_difference": -1.71, "mean_absolute_difference_as_percent_of_the_mean_size": 11.3, "mean_absolute_difference_in_changes_between_members_as_percent_of_their_mean_size": 5.9}}}]}